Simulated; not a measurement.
{"formula": "NaLa2PaS6", "space_group": "R3", "property": "relaxed structure and formation energy", "method": {"name": "r²SCAN+rVV10", "program": "dft", "known_error": "On compounds of Pa to Cm in our tests, with or without rVV10, it missed over 50 measured formation enthalpies by 0.07 to 0.08 eV per atom and 147 volumes by 2.2% on average. Its competing phases and elements may have used any of our builds. Put on one zero, their energies agreed within 0.13 meV per atom in nine of ten, but about one magnetic run in fifty ended in another state."}, "notes": ["A learned potential took the relaxation's first steps, and DFT finished it. No distortion of lower symmetry was looked for, except any that an order of spins or orbitals brings, so the crystal may be unstable against one.", "The values with spin–orbit coupling rest on a further run, with no atom moved. All the others leave it out. With Pa to Cm we haven't tested the coupling's effect on the formation energy against measurement, and it can differ much between functionals and between programs.", "The hull is built from a list of measured and predicted phases of these elements, in the same method. Most of those were relaxed by a learned potential and then loosely by DFT, which in a few left the potential's cell as it was.", "In our tests the cohesive energies of Th to Cm missed by up to 1 eV per atom.", "A label such as La1 counts that element's sites, in the structure's order.", "The formation energy is relative to bcc Na, double hcp La, tetragonal Pa and orthorhombic S₈.", "Our list of phases has no other structure of this formula, so none was compared.", "Few compounds of Pa have been made, so a missing competing phase is likelier than usual.", "Protactinium has no stable isotope, so this crystal is radioactive.", "The gap in r²SCAN+rVV10 is typically 20 to 30% too narrow, by our tests.", "With spin–orbit coupling a gap in r²SCAN+rVV10 is usually too narrow, so it needn't be nearer the real one than the gap without."], "values": {"formation_energy_eV_per_atom": -2.077, "energy_above_hull_meV_per_atom": 79, "cohesive_energy_eV_per_atom": 5.57, "band_gap_eV": 2.38, "gap_is_direct": true, "least_direct_gap_eV": 2.38, "density_g_per_cm3": 4.44, "volume_Å3_per_atom": 27.11, "magnetic_order": "none", "formation_energy_with_spin_orbit_eV_per_atom": -2.085, "band_gap_with_spin_orbit_eV": 2.23, "least_direct_gap_with_spin_orbit_eV": 2.24, "dimensions_of_bonding": 3, "is_polar": true, "nearest_neighbours_Å": {"Pa–S": 2.64, "Na–S": 2.79, "La–S": 2.84}, "neighbours": {"Na": "6 S (3 at 2.79 and 3 at 2.93 Å) [NaS₆ octahedron, angles 81 to 104°]", "La1": "6 S (3 at 2.84 and 3 at 2.94 Å) [LaS₆ octahedron, angles 77 to 107°]", "La2": "6 S (3 at 2.87 and 3 at 2.96 Å) [LaS₆ octahedron, angles 73 to 110°]", "Pa": "6 S at 2.64 Å [PaS₆ octahedron, angles 84 to 97°]", "S1": "1 Pa at 2.64 Å, 2 La at 2.87 and 2.94 Å and 1 Na at 2.93 Å", "S2": "1 Pa at 2.64 Å, 1 Na at 2.79 Å and 2 La at 2.84 and 2.96 Å"}, "shortest_distances_of_other_pairs_Å": {"La–Pa": 3.84, "Na–La": 3.88}, "lowest_mixture_of_other_formulas": [{"formula": "LaPaS4", "space_group": "R-3m", "share_of_atoms": 0.45, "formation_energy_eV_per_atom": -2.143, "structure_is_by_analogy": true}, {"formula": "NaLa5S8", "space_group": "I-4", "share_of_atoms": 0.35, "formation_energy_eV_per_atom": -2.44, "structure_is_by_analogy": true}, {"formula": "Na3PaS4", "space_group": "P2/c", "share_of_atoms": 0.2, "formation_energy_eV_per_atom": -1.689, "structure_is_by_analogy": true}], "energy_above_that_mixture_meV_per_atom": 79}, "structure": {"cell": {"a": 7.161, "c": 18.316}, "sites": [["Na", "3a", 0, 0, 0], ["La", "3a", 0, 0, 0.212], ["La", "3a", 0, 0, 0.7212], ["Pa", "3a", 0, 0, 0.5113], ["S", "9b", 0.0066, 0.383, 0.772], ["S", "9b", 0.0448, 0.6569, 0.2702]], "relaxed_in": "r²SCAN+rVV10", "before_relaxation": {"source": "a calculated one from the Alexandria database", "space_group": "R3", "cell": {"a": 7.199, "c": 18.762}, "sites": [["Na", "3a", 0, 0, 0], ["La", "3a", 0, 0, 0.2095], ["La", "3a", 0, 0, 0.719], ["Pa", "3a", 0, 0, 0.5136], ["S", "9b", 0.0041, 0.3755, 0.7757], ["S", "9b", 0.0526, 0.6678, 0.2715]]}}, "notes_on_the_results": {"notes": ["Through its 6 S, Na shares a face with 1 La, edges with 3 La, and corners with 3 La and 6 Pa. Through its 6 S, La1 shares a face with 1 Na, edges with 3 Pa, and corners with 3 Na and 6 La (La–S–La 120 to 129°). Through its 6 S, La2 shares a face with 1 Pa, edges with 3 Na, and corners with 6 La (La–S–La 120 to 129°) and 3 Pa. Through its 6 S, Pa shares a face with 1 La, edges with 3 La, and corners with 6 Na and 3 La.", "No moments survive from a start with parallel spins.", "The band gap is direct, at the zone-boundary point k = (0.5, 0, 0.5). The valence bands are as high at the zone-boundary point k = (0, 0.5, 1), to within 0.01 eV. Here k is in the reciprocal axes of the conventional cell."]}, "run_times": {"relaxation_and_ground_state": ["The learned potential PET-MAD, first guess at the structure, which DFT may not use (10 atoms): 9 s on 4 vCPUs (AMD EPYC).", "r²SCAN+rVV10 single point, 3 runs (10 atoms): from 9 s (3×3×3 k-mesh) to 23 s (162 k-points) on 4 vCPUs (Intel Xeon), summing to 52 s.", "r²SCAN+rVV10 relaxation (10 atoms, 50 k-points, 6 steps): 11 s on 16 vCPUs (Intel Xeon).", "r²SCAN+rVV10 single point with band energies, 2 runs (10 atoms, 50 k-points): 19 s (bands at 14 k-points) and 23 s (bands at 42 k-points) on 4 vCPUs (Intel Xeon).", "r²SCAN+rVV10+SOC single point with band energies, 2 runs (10 atoms, 3×3×3 k-mesh): 12 s (with a search for the band edges over many further k-points) and 14 s (bands at 11 k-points) on 16 vCPUs (Intel Xeon).", "Together these used 17 vCPU-minutes."]}}